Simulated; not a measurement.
{"formula": "Ba3P4O13", "space_group": "P1", "property": "effective masses", "method": {"name": "r²SCAN without spin–orbit coupling or phonons, as the bare bands' conductivity masses, averaged over each edge's carriers at 300 K", "program": "The DFT code and BoltzTraP2 26.3.1", "known_error": "We have no test on bands as narrow as its holes', whose masses depend strongly on the functional, and whose real carriers often hop as small polarons, while in our tests the electrons' masses of 12 semiconductors were 8% off HSE06's."}, "notes": ["A carrier's mass is the harmonic mean over directions.", "The distance to the next band is the least at one k-point, among the states within 0.1 eV of the edge.", "Values are capped at 50 mₑ. A heavier mass is only rough, and the interpolation's noise can make it far too light.", "Coordinates of k are in the reciprocal axes of the conventional cell.", "The remaining notes are on the crystal's structure and ground state.", "The gap in r²SCAN is typically 20 to 30% too narrow, by our tests."], "structure": {"cell": {"a": 5.707, "b": 7.271, "c": 8.041, "alpha": 83.44, "beta": 75.96, "gamma": 70.61}, "sites": [["Ba", "1a", 0, 0, 0], ["Ba", "1a", 0.2882, 0.1737, 0.4493], ["Ba", "1a", 0.6488, 0.5931, 0.2227], ["P", "1a", 0.3073, 0.3934, 0.038], ["P", "1a", 0.6312, 0.7955, 0.762], ["P", "1a", 0.6443, 0.3769, 0.6998], ["P", "1a", 0.9709, 0.7796, 0.4226], ["O", "1a", 0.0354, 0.5618, 0.413], ["O", "1a", 0.1009, 0.2981, 0.1056], ["O", "1a", 0.1913, 0.8606, 0.3614], ["O", "1a", 0.2145, 0.6129, 0.0457], ["O", "1a", 0.3893, 0.9093, 0.7082], ["O", "1a", 0.4036, 0.3445, 0.8337], ["O", "1a", 0.5375, 0.2961, 0.1185], ["O", "1a", 0.5802, 0.4002, 0.5276], ["O", "1a", 0.6516, 0.8365, 0.9357], ["O", "1a", 0.6738, 0.5669, 0.7627], ["O", "1a", 0.7497, 0.8933, 0.3371], ["O", "1a", 0.871, 0.8255, 0.6281], ["O", "1a", 0.8818, 0.2176, 0.7213]], "relaxed_in": "r²SCAN", "starting_structure": "a calculated one from the Materials Project"}, "values": {"electron_mass_mₑ": 0.52, "electron_masses_by_direction_mₑ": {"at 15° from [111]": 0.49, "at 14° from [10−1]": 0.5, "at 2° from [1−10]": 0.57}, "electron_density_of_states_mass_mₑ": 0.51, "effective_density_of_conduction_states_at_300_K_per_cm3": 9.2e+18, "conduction_bottom_at": "Γ", "distance_to_the_next_conduction_band_eV": 0.84, "hole_mass_mₑ": 20, "hole_masses_by_direction_mₑ": {"at 19° from a": 9.0, "at 19° from the normal to the ac plane": 32, "at 4° from the normal to the ab plane": "over 50"}, "hole_density_of_states_mass_mₑ": 19, "effective_density_of_valence_states_at_300_K_per_cm3": 2.1e+21, "valence_top_at": "near k = (0.05, −0.25, 0.03)", "distance_to_the_next_valence_band_eV": 0.09}, "ground_state": {"method": "r²SCAN", "program": "dft", "energy_above_hull_meV_per_atom": 2, "magnetic_order": "none"}, "notes_on_the_results": {"notes": ["The valence band comes within 0.02 eV of its top at Γ too.", "Holes, whose edge lies at a point near k = (0.05, −0.25, 0.03): 8.99 mₑ at 19° from a, 31.9 at 19° from the normal to the ac plane and 120 at 4° from the normal to the ab plane, with a harmonic mean of 19.9. Their band comes within 0.02 eV of that edge at Γ, where the gap counts as direct. Their density-of-states mass, with all bands and valleys, is 19.4 mₑ. At the edge's own wavevector, the next band lies 0.16 eV lower. Among the states within 0.1 eV of the edge, that vertical distance falls to about 0.09 eV."]}, "run_times": {"this_property": ["r²SCAN single point with band energies, 5 runs (20 atoms, 36 k-points): from 21 s (bands at 99 k-points) to 32 s (bands at 320 k-points) on 16 vCPUs (AMD EPYC), summing to 2.4 min.", "r²SCAN single point with band energies (20 atoms, 36 k-points, bands at 1 k-point): 23 s on 4 vCPUs (AMD EPYC).", "BoltzTraP2, band interpolation and Boltzmann transport (20 atoms, 5 bands, 608 irreducible k-points): 8 s on 4 vCPUs (Intel Xeon).", "Together these used 40 vCPU-minutes."]}}